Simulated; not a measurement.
{"formula": "Ag2GeTe2S", "space_group": "Cmc2_1", "property": "effective masses", "method": {"name": "r²SCAN+rVV10 without spin–orbit coupling or phonons, as the bare bands' conductivity masses, averaged over each edge's carriers at 300 K", "program": "The DFT code and BoltzTraP2 26.3.1"}, "notes": ["A carrier's mass is the harmonic mean over directions.", "The distance to the next band is the least at one k-point, among the states within 0.1 eV of the edge.", "Spin–orbit coupling on its heavy atoms can change the masses markedly.", "Coordinates of k are in the reciprocal axes of the conventional cell.", "The remaining notes are on the crystal's structure and ground state.", "r²SCAN+rVV10 puts Cu's and Ag's filled d levels too high, so such a compound's gap is typically 0.6 to 1.1 eV too narrow, and can close."], "caution": "Some of these results are doubtful; see the notes after them.", "structure": {"cell": {"a": 13.102, "b": 7.352, "c": 6.824}, "sites": [["Ag", "8b", 0.1386, 0.1679, 0], ["Ge", "4a", 0, 0.355, 0.4977], ["Te", "8b", 0.1633, 0.1932, 0.3988], ["S", "4a", 0, 0.3616, 0.8517]], "relaxed_in": "r²SCAN+rVV10", "starting_structure": "a calculated one from the Alexandria database"}, "values": {"electron_mass_mₑ": 0.12, "electron_masses_by_direction_mₑ": {"along c": 0.076, "along b": 0.15, "along a": 0.18}, "electron_density_of_states_mass_mₑ": 0.11, "effective_density_of_conduction_states_at_300_K_per_cm3": 9.4e+17, "conduction_bottom_at": "Γ", "distance_to_the_next_conduction_band_eV": 0.64, "hole_mass_mₑ": 0.86, "hole_masses_by_direction_mₑ": {"along a": 0.49, "along c": 1.1, "along b": 1.8}, "hole_density_of_states_mass_mₑ": 1.4, "effective_density_of_valence_states_at_300_K_per_cm3": 4.2e+19, "valence_top_at": "near k = (1, 0.17, 0)", "distance_to_the_next_valence_band_eV": 0.16}, "ground_state": {"method": "r²SCAN+rVV10", "program": "dft", "energy_above_hull_meV_per_atom": 59, "magnetic_order": "none"}, "notes_on_the_results": {"notes": ["The gap of these bands, 0.24 eV, is well under HSE06's with spin–orbit coupling, 0.62, so a light band's mass is probably too light."], "on_the_method": {"known_error": "These bands' gap is far from HSE06's, which our tests don't cover, and a light band's mass can then be off by a factor of two or more."}}, "run_times": {"this_property": ["r²SCAN+rVV10 single point with band energies, 6 runs (12 atoms, 72 k-points): from 15 s (bands at 39 k-points) to 46 s (bands at 320 k-points) on 16 vCPUs (AMD EPYC), summing to 3.1 min.", "r²SCAN+rVV10 single point with band energies (12 atoms, 72 k-points, bands at 1 k-point): 18 s on 4 vCPUs (AMD EPYC).", "BoltzTraP2, band interpolation and Boltzmann transport (12 atoms, 3 bands, 538 irreducible k-points): 19 s on 4 vCPUs (AMD EPYC).", "Together these used 52 vCPU-minutes."]}}